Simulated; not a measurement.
{"series": "recombinative desorption, as the reaction changes (crystal: AlN; face: (10-10); cover of the other sites: none; site: two top atoms that face each other across a trough)", "what_changes": "the reaction", "about": "These values are gathered from the members' own records, and the series may have further members that aren't given here. A pair of members is compared in the methods that have both. The methods disagree on it if two put it in opposite orders, each by more than any stated margin, and it's otherwise too close to tell if one is within that margin. Signs are counted likewise. A percentage is null where the mean size is within the margin. Agreement between methods doesn't show that they're right.", "quantities": [{"quantity": "the largest rise on the whole way from the reactants to the products, any desorption included, in eV", "methods_and_checks": ["Plane-wave PAW DFT on slabs in VASP 6.6.1, with no zero-point terms. A learned potential proposed the structures, r²SCAN+rVV10 converged them, and any other method is a single point on those. This sort of step missed our check against measurements. Against 6 measured barriers to the desorption of H₂ from Si, Ge and diamond, and of HCl and HBr from Ge, with zero-point terms added and the lowest of our mechanisms for each, r²SCAN+rVV10 was off by 0.33 eV on average (15% of their mean size), and too high in 4. On the same structures the error was 0.34 eV (15%) in HSE06-D3(BJ), 0.43 eV (19%) in rev-vdW-DF2, 0.49 eV (21%) in RPBE. Of 8 differences over 0.3 eV between those cases, r²SCAN+rVV10 had the right sign in 8, and was off by 0.63 eV (39%) on average. Most of the references rest on desorption peaks with an assumed prefactor, and are uncertain by about 15%. The largest misses, on diamond, are each for one mechanism. These checks, and any counts of repeated searches, are from calculations in our DFT code, another code. On our DFT code's structures for 81 cases, VASP's barriers and energies differed from that code's by a mean 0.016 eV in r²SCAN+rVV10 (1.4% of their mean size), by 0.009 eV or less in HSE06-D3(BJ) and RPBE (under 1%), and by 0.031 eV in rev-vdW-DF2 (3%). In the 38 quickest of 64 cases that were repeated whole, r²SCAN+rVV10's values differed by a median 0.013 eV (1%). But three of those searches ended with another path or site, and had values up to fourfold, or 1.5 eV, apart. RPBE has no dispersion term, so can put a state that dispersion binds, as it does a large adsorbed molecule, far too high. The methods' agreement is therefore also counted without it."], "members": [{"member": "Cl* + H* → HCl(g), at two top atoms that face each other across a trough (Al–Cl and N–H)", "note": "No saddle was found.", "r²SCAN+rVV10": 3.3, "HSE06-D3(BJ)": 3.34, "rev-vdW-DF2": 3.08, "RPBE": 2.66}, {"member": "C₂H₅* + H* → C₂H₆(g), at two top atoms that face each other across a trough (Al–C₂H₅ and N–H)", "note": "Its own record lists a doubt. ", "r²SCAN+rVV10": 1.21, "HSE06-D3(BJ)": 1.3, "rev-vdW-DF2": 1.11, "RPBE": 1.2}], "agreement": {"margin": 0.03, "all methods but RPBE": {"on_each_member's_sign": {"agree": 2, "disagree": 0}, "on_each_pair's_order": {"agree": 1, "disagree": 0}}, "all methods": {"on_each_member's_sign": {"agree": 2, "disagree": 0}, "on_each_pair's_order": {"agree": 1, "disagree": 0}}, "HSE06-D3(BJ) against r²SCAN+rVV10": {"on_each_member's_sign": {"agree": 2, "disagree": 0}, "on_each_pair's_order": {"agree": 1, "disagree": 0}, "mean_difference": 0.065, "mean_absolute_difference_as_percent_of_the_mean_size": 2.9, "mean_absolute_difference_in_changes_between_members_as_percent_of_their_mean_size": 2.4}, "rev-vdW-DF2 against r²SCAN+rVV10": {"on_each_member's_sign": {"agree": 2, "disagree": 0}, "on_each_pair's_order": {"agree": 1, "disagree": 0}, "mean_difference": -0.16, "mean_absolute_difference_as_percent_of_the_mean_size": 7.1, "mean_absolute_difference_in_changes_between_members_as_percent_of_their_mean_size": 5.7}, "RPBE against r²SCAN+rVV10": {"on_each_member's_sign": {"agree": 2, "disagree": 0}, "on_each_pair's_order": {"agree": 1, "disagree": 0}, "mean_difference": -0.325, "mean_absolute_difference_as_percent_of_the_mean_size": 14.4, "mean_absolute_difference_in_changes_between_members_as_percent_of_their_mean_size": 30.1}}}, {"quantity": "the reaction energy, in eV"}]}